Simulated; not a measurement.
{"series": "The (111) twin boundary in monoclinic crystals", "what_changes": "the crystal", "about": "These values are gathered from the members' own records, and the series may have further members that aren't given here. A pair of members is compared in the methods that have both. The methods disagree on it if two put it in opposite orders, each by more than any stated margin, and it's otherwise too close to tell if one is within that margin. Signs are counted likewise. A percentage is null where the mean size is within the margin. Agreement between methods doesn't show that they're right.", "quantities": [{"quantity": "the boundary's energy, in J/m²", "methods_and_checks": ["DFT at 0 K in the DFT code, on the lowest form that a search with potentials found, but for any that was set aside. r²SCAN relaxed it, and HSE06 and PBEsol are single points, scaled to their own bulk volumes. The boundary has the crystal's own composition. The parted faces keep the boundary's repeat, with no larger reconstruction, and may keep part of the boundary. A larger repeat or a further search may find a weaker cut. Too few measurements could be compared to pass or fail our energies of oxides' boundaries. The mean error of r²SCAN was 0.83 J/m² for 2 loosely measured polycrystals, MgO and Al₂O₃ (45% of their size). Two or three ordered boundaries stood for each."], "members": [{"member": "HfO2", "r²SCAN": 1.051, "HSE06": 1.054, "PBEsol": 1.006}, {"member": "ZrO2", "r²SCAN": 0.974, "HSE06": 0.998, "PBEsol": 0.941}], "agreement": {"margin": 0.02, "all methods": {"on_each_member's_sign": {"agree": 2, "disagree": 0}, "on_each_pair's_order": {"agree": 1, "disagree": 0}}, "HSE06 against r²SCAN": {"on_each_member's_sign": {"agree": 2, "disagree": 0}, "on_each_pair's_order": {"agree": 1, "disagree": 0}, "mean_difference": 0.0135, "mean_absolute_difference_as_percent_of_the_mean_size": 1.3, "mean_absolute_difference_in_changes_between_members_as_percent_of_their_mean_size": 27.3}, "PBEsol against r²SCAN": {"on_each_member's_sign": {"agree": 2, "disagree": 0}, "on_each_pair's_order": {"agree": 1, "disagree": 0}, "mean_difference": -0.039, "mean_absolute_difference_as_percent_of_the_mean_size": 3.9, "mean_absolute_difference_in_changes_between_members_as_percent_of_their_mean_size": 15.6}}}, {"quantity": "the work of separation, in J/m²", "methods_and_checks": ["DFT at 0 K in the DFT code, on the lowest form that a search with potentials found, but for any that was set aside. r²SCAN relaxed it, and HSE06 and PBEsol are single points, scaled to their own bulk volumes. The boundary has the crystal's own composition. The parted faces keep the boundary's repeat, with no larger reconstruction, and may keep part of the boundary. A larger repeat or a further search may find a weaker cut. Too few measurements could be compared to pass or fail our energies of oxides' boundaries. The mean error of r²SCAN was 0.83 J/m² for 2 loosely measured polycrystals, MgO and Al₂O₃ (45% of their size). Two or three ordered boundaries stood for each."], "members": [{"member": "HfO2", "r²SCAN": 1.89, "HSE06": 1.64, "PBEsol": 1.75}, {"member": "ZrO2", "r²SCAN": 1.72, "HSE06": 1.49, "PBEsol": 1.6}], "agreement": {"margin": 0.04, "all methods": {"on_each_member's_sign": {"agree": 2, "disagree": 0}, "on_each_pair's_order": {"agree": 1, "disagree": 0}}, "HSE06 against r²SCAN": {"on_each_member's_sign": {"agree": 2, "disagree": 0}, "on_each_pair's_order": {"agree": 1, "disagree": 0}, "mean_difference": -0.24, "mean_absolute_difference_as_percent_of_the_mean_size": 13.3, "mean_absolute_difference_in_changes_between_members_as_percent_of_their_mean_size": 11.8}, "PBEsol against r²SCAN": {"on_each_member's_sign": {"agree": 2, "disagree": 0}, "on_each_pair's_order": {"agree": 1, "disagree": 0}, "mean_difference": -0.13, "mean_absolute_difference_as_percent_of_the_mean_size": 7.2, "mean_absolute_difference_in_changes_between_members_as_percent_of_their_mean_size": 11.8}}}, {"quantity": "the excess volume, in Å³/Å²", "methods_and_checks": ["DFT at 0 K in the DFT code, on the lowest form that a search with potentials found, but for any that was set aside. r²SCAN relaxed it, and HSE06 and PBEsol are single points, scaled to their own bulk volumes. The boundary has the crystal's own composition. The parted faces keep the boundary's repeat, with no larger reconstruction, and may keep part of the boundary. A larger repeat or a further search may find a weaker cut. Too few measurements could be compared to pass or fail our energies of oxides' boundaries. The mean error of r²SCAN was 0.83 J/m² for 2 loosely measured polycrystals, MgO and Al₂O₃ (45% of their size). Two or three ordered boundaries stood for each."], "members": [{"member": "HfO2", "r²SCAN": 0.11}, {"member": "ZrO2", "r²SCAN": 0.11}]}]}